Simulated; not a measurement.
{"formula": "WMoO6", "space_group": "Amm2", "property": "point defect", "of": {"defect": "interstitial O"}, "method": {"name": "r²SCAN supercell at one k-point, searched from several starting structures in PBEsol, relaxed in VASP, given its energies by single points in our DFT code, corrected for its size, and set against HSE06's band edges", "program": "VASP 6.6.1 for the supercells' structures, with our DFT code for their energies, our DFT code for the band edges and the permittivity, and pydefect 0.10.1 for the correction", "known_error": "This sort of defect wasn't checked systematically, but donors' levels deeper than 0.1 eV were 0.4 eV from measured ones on average, and anion vacancies' 0.6 eV; formation energies were 0.5 eV off for Schottky and Frenkel pairs, nearly all in halides, and a like calculation of neutral oxygen vacancies was 0.8 eV off. All those tests but the oxygen vacancies' had VASP's energies for the supercells, and not our DFT code's. The cells weren't relaxed again in our DFT code, which would usually change the energies only slightly. A capture's relaxation and emission peak are more sensitive to that."}, "notes": ["Charges from +4 to −2 were calculated, in a supercell of 64 atoms whose images lie 10.7 Å apart. There, at one mean-value k-point, away from Γ, VASP relaxed 20 defect structures with PBEsol, and then, with r²SCAN, the best at each charge that the defect held. A relaxation stops, often at its first step in the second functional, once it is predicted to gain under 4 meV more in the first or 8 meV in the second, and that gain is counted. One that runs out of steps may have up to 50 meV left. The size correction (after Kumagai and Oba) uses a static permittivity of 9 to 176 by axis.", "The remaining notes are on the crystal's structure and ground state.", "The gap in r²SCAN is typically 20 to 30% too narrow, by our tests."], "caution": "Some of these results are doubtful; see the notes after them.", "values": {"host_band_gap_eV": 2.73, "stable_charges": null, "transition_levels": [{"charges": "+4/+3", "above_valence_band_eV": 0.3, "below_conduction_band_eV": 2.43}, {"charges": "+3/+2", "above_valence_band_eV": null, "below_conduction_band_eV": null}, {"charges": "+2/0", "above_valence_band_eV": null, "below_conduction_band_eV": null}, {"charges": "0/-2", "above_valence_band_eV": 2.05, "below_conduction_band_eV": 0.68}], "formation_energy_with_fermi_level_at_valence_band_top_eV": {"+4": -1.79, "+3": -1.49, "+2": null, "+1": 1.2, "0": 2.54, "-2": 6.63}, "formation_energy_with_fermi_level_in_mid_gap_eV": null, "growth_for_these_energies": {"favours_the_defect": "most", "chemical_potentials_from_elements_at_0_K_eV": {"O": -1.1}, "in_equilibrium_with": ["the phases into which the crystal would decompose, in its place", "O₂ gas at 1000 K and 1 bar"]}, "opposite_growth": {"chemical_potentials_from_elements_at_0_K_eV": {"O": -1.22}, "in_equilibrium_with": ["the phases into which the crystal would decompose, in its place", "solid WO₃ from the Materials Project", "solid Mo₉O₂₆ from the Materials Project"], "adds_to_formation_energy_eV": 0.12}, "unpaired_electrons": {"+4": 0, "+3": 1, "+2": 0, "0": 0, "-2": 0}, "capture_of_a_carrier": {"charge_before": 1, "captures": "electron", "zero_phonon_line_eV": 1.39, "relaxation_energy_eV": null, "mean_phonon_energy_meV": null, "huang_rhys_factor": null, "classical_barrier_to_nonradiative_capture_eV": null, "emission_peak_if_radiative_eV": null, "emission_width_at_300_K_eV": null}}, "structure": {"cell": {"a": 7.364, "b": 5.512, "c": 5.559}, "sites": [["W", "2a", 0, 0, 0], ["Mo", "2b", 0.5, 0, 0.1482], ["O", "4c", 0.2509, 0, 0.0693], ["O", "4d", 0, 0.2455, 0.7965], ["O", "4e", 0.5, 0.2443, 0.3425]], "relaxed_in": "r²SCAN", "starting_structure": "a calculated one from the Materials Project"}, "ground_state": {"method": "r²SCAN", "program": "our DFT code", "energy_above_hull_meV_per_atom": 7, "magnetic_order": "none"}, "notes_on_the_results": {"notes": ["Aligned by the mean electrostatic potential, HSE06's valence-band top lies 0.66 eV below r²SCAN's, and its conduction-band bottom 0.28 eV above r²SCAN's, whose gap is 1.79 eV with the supercell's settings. These values leave out spin–orbit coupling, which narrows the ground state's gap by 0.07 eV. Unless it is said below, a deep level stays put while those edges move, so its depth changes by that edge's shift.", "The formation energies and levels are from single points in our DFT code with r²SCAN, at the same k-point, on the structures that VASP relaxed: the perfect cell's and the defect's at charges of +4, +3, +2, +1, 0, −1 and −2, and also as the trapped hole distorts it. The elements' energies are our DFT code's too, as the chemical potentials are. The structures, the spins, the orbitals that decide which states count and the relaxation that follows a capture are VASP's. So are r²SCAN's own gap and band edges above, and the energy by which the perfect crystal traps a carrier, which therefore compares only roughly with the energies here.", "The level (0/−2) takes more than one electron at once (negative U), and there the charge −1 lies 1.24 eV higher with its hole self-trapped (and its self-interaction taken out).", "At a charge of −2, it has 1 Mo at 1.67 Å, and one Mo atom has moved 0.9 Å towards it. At a charge of 0, it has 1 O at 1.42 Å. At a charge of +3, with one unpaired electron and 88% of the atoms' spin on three O, it has 2 O at 1.36 Å. At a charge of +4, it has 2 O at 1.34 Å.", "These energies put the crystal 7 meV per atom above its competing phases of other formulas, which is within the functional's error, so it is taken as level with them, which narrows the chemical potentials' range or fixes them. From its element at 0 K, whatever else that would form, it costs 1.10 eV less.", "At a charge of +1 the defect can capture an electron from the conduction-band bottom, which frees 1.39 eV. The energy that the atoms then give to phonons is uncertain, since before they move the captured carrier may lie partly in a band, so it isn't given, and nor is what follows from it. Any error in HSE06's gap passes into these energies. This capture is at the level (+1/0), 1.34 eV above the valence-band top and 1.39 eV below the conduction-band bottom. That isn't among the levels above, since the state at a charge of +1 misses being stable by 0.00 eV where it comes nearest. In that state, with one unpaired electron and 84% of the atoms' spin on two O, it has 1 O at 1.31 Å.", "That near the valence-band top, and at so high a charge, (+4/+3) may not lie in the gap at all, given the error of the correction for the cell's size. Not every starting structure settled in the search for a distortion that traps a hole at a charge of −2, so a lower state at a charge of −1 may have been missed.", "These further numbers aren't settled. At a charge of −1 the search for a trapped hole found one that is bound by 1.00 eV, but its level reached the gap's other edge, where this method can't follow it. The distortion that traps the hole costs 1.50 eV, so that its light would peak at 0.23 eV.", "The closed shell at a charge of +2 came out unstable beside a stable open one, from whose structure it wasn't started. So a lower form or spin of it may have been missed, and its energy and levels aren't settled. That charge may be the lowest in mid-gap, so the energy there isn't settled.", "These numbers aren't settled, and are only for information. The charges that came out stable are +4, +3, 0 and −2. With the Fermi level at the valence-band top, the formation energy came out at 0.06 eV at a charge of +2. Counted from the valence-band top, the runs put the level (+3/0) at 1.34 eV. In mid-gap the formation energy came out at 2.54 eV.", "With the Fermi level at the valence-band top, the formation energy is 5.82 eV at a charge of −1. By these runs that charge is never stable.", "O₂ is taken as no richer than at 1000 K and 1 bar, and all else is at 0 K. With the Fermi level less than 0.50 eV above the valence-band top its energy is below zero, so it would form until it had pushed the Fermi level back.", "The level (+4/+3) lies inside r²SCAN's own valence band, and would leave the gap if it moved with that edge to HSE06's. By this method, the last hole at a charge of +4 is bound hardly more deeply, if at all, than one that traps itself in the perfect crystal, which gains 0.24 eV with its self-interaction avoided. So it may belong or pass to the host, and that charge may not be stable. Its structure at a charge of +2 isn't described here, and may differ by bonds that are broken or made. Each charge's spin was chosen in PBEsol, at a k-point that splits degenerate levels, so a higher one may be the true one. Only its likeliest places were calculated, so a lower one may have been missed. Only the nearest neighbours are listed, so longer bonds may be left out. In such a compound of Mo and W, HSE06's gap may be too wide as well as too narrow, and the levels' depths err with it. The edges' error also passes into the formation energies of charged states, and of those with a shallow or localised carrier.", "Another form of this crystal is 4 meV per atom lower, so this one may be unstable to a distortion that this supercell can't hold."]}, "run_times": {"this_property": ["Our DFT code, r²SCAN single point, 10 runs: from 5 s (8 atoms, 72 k-points) to 61 s (65 atoms, 1 k-point, spin-polarised, charged cell) on 4 vCPUs, summing to 5.2 min.", "Our DFT code, HSE06 single point with band energies (8 atoms, 72 k-points, bands at 2 k-points): 24 s on 16 vCPUs (AMD EPYC).", "Our DFT code, r²SCAN single point with band energies, 2 runs (8 atoms, 200 k-points): 11 s (bands at 4 k-points) and 14 s (bands at 18 k-points) on 4 vCPUs.", "Our DFT code, r²SCAN DFPT Γ-point phonons, permittivity and Born charges with their ground state (8 atoms, 128 k-points, further k-points of its own for the field's response): 18 s on 16 vCPUs (AMD EPYC).", "Our DFT code, r²SCAN DFPT Γ-point phonons with their ground state (8 atoms, 512 k-points): 22 s on 16 vCPUs (AMD EPYC).", "pydefect, finite-size charge corrections, 34 runs: 3 to 7 s each on 4 vCPUs (AMD EPYC), summing to 2.3 min.", "Its runs, timed or not, include those on the perfect crystal, and any on an element, but not those behind its hull of competing phases."]}}